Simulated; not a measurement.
{"material": "amorphous H₃₈Si₃₄N₂₈ at 1.779 g/cm³", "nominal_atomic_percent": {"H": 38.0, "N": 28.0, "Si": 34.0}, "how_its_cells_were_made": "Learned potentials (NEPs) cooled 6 melts of about 136 atoms (starting temperature 3100 to 3700 K) at 7.4 to 27 K/ps, at the stated density. Of several coolings of each, the amorphous one of lowest energy was annealed by the learned potential PET-MAD. The amorphous ones were 6 from the NEP fitted to PBEsol. VASP, in r²SCAN+rVV10 without spin, then relaxed each glass's atoms at 0 K. Springs hindered gas molecules from forming while it was hot. The density is an input. So fast a quench leaves far more dangling bonds than a real film has, and the composition may really crystallise or unmix.", "cell": "Number 6 of 6. One cell's values scatter about the glass's.", "atoms_in_the_cell": {"H": 52, "N": 38, "Si": 46}, "structure": {"method": "A learned potential's quench, last relaxed in r²SCAN+rVV10 by our DFT code.", "cubic_cell_side_angstrom": 12.054, "positions_angstrom": {"H": [[6.23, 2.05, 5.5], [6.6, 11.78, 5.96], [2.32, 5.88, 7.68], [1.48, 1.32, 1.04], [7.02, 4.06, 0.61], [7.07, 10.06, 10.35], [8.32, 6.04, 4.38], [3.95, 10.41, 3.66], [4.69, 6.06, 6.69], [4.42, 8.01, 3.57], [3.15, 11.33, 9.53], [0.24, 9.93, 8.66], [10.3, 11.43, 0.94], [7.37, 9.55, 6.48], [5.84, 0.89, 0.08], [9.64, 10.32, 4.97], [4.85, 3.41, 1.36], [8.98, 9.68, 2.04], [8.22, 2.26, 3.16], [6.42, 4.41, 6.07], [1.54, 4.21, 4.46], [4.03, 4.23, 7.73], [3.4, 3.34, 9.89], [3.69, 10.87, 6.85], [3.26, 7.03, 11.49], [9.42, 9.64, 9.9], [9.01, 0.02, 3.16], [4.74, 5.57, 9.42], [9.13, 1.33, 1.13], [1.06, 11.05, 10.3], [1.24, 2.93, 11.05], [4.51, 0.56, 4.71], [7.83, 1.35, 10.35], [10.19, 9.24, 7.45], [3.39, 9.6, 11.36], [11.96, 2.98, 2.23], [7.53, 7.71, 0.01], [3.76, 9.2, 1.59], [4.11, 2.95, 5.09], [9.36, 3.85, 1.47], [10.54, 11.63, 7.64], [9.06, 0.87, 5.4], [9.63, 4.66, 3.46], [10.57, 7.23, 10.64], [11.58, 0.75, 9.89], [5.77, 6.19, 4.52], [8.41, 8.43, 4.76], [3.14, 6.68, 2.23], [2.49, 3.9, 1.22], [3.66, 1.78, 11.62], [1.89, 1.22, 10.15], [3.74, 4.47, 3.21]], "N": [[1.68, 2.94, 7.82], [11.37, 3.73, 9.52], [7.24, 6.87, 6.6], [11.2, 2.11, 7.11], [0.99, 7.19, 0.69], [2.08, 1.27, 5.41], [1.62, 11.72, 3.11], [3.74, 1.58, 7.8], [2.81, 8.87, 5.55], [3.2, 1.93, 2.87], [1.44, 5.45, 10.34], [10.14, 6.34, 1.01], [6.62, 3.56, 9.92], [11.89, 4.94, 7.18], [6.54, 1.38, 8.03], [0.26, 7.62, 7.79], [3.55, 11.77, 0.92], [11.39, 10.17, 2.98], [1.1, 6.58, 5.39], [8.89, 2.89, 8.51], [8.33, 8.05, 11.55], [10.07, 6.94, 6.18], [2.72, 8.83, 8.38], [1.05, 0.22, 7.83], [1.1, 8.32, 10.53], [1.76, 8.64, 3.31], [9.33, 5.57, 8.45], [7.66, 8.1, 8.73], [11.68, 4.53, 0.24], [1.37, 9.96, 0.92], [10.9, 8.97, 0.4], [11.75, 11.85, 5.34], [9.06, 4.38, 11.04], [9.63, 4.09, 6.03], [8.64, 1.34, 6.19], [5.07, 8.72, 7.51], [11.87, 9.04, 5.45], [0.55, 5.99, 2.77]], "Si": [[11.09, 10.39, 4.7], [3.29, 3.17, 8.44], [9.97, 4.66, 0.4], [0.49, 4.17, 10.79], [7.32, 4.4, 11.25], [4.34, 8.54, 9.29], [0.83, 0.68, 4.37], [3.58, 3.46, 2.12], [4.59, 10.97, 9.81], [6.16, 5.24, 9.57], [7.44, 2.22, 9.21], [2.16, 1.37, 7.16], [1.86, 6.82, 11.08], [11.06, 8.26, 6.78], [6.93, 1.1, 6.39], [0.06, 3.39, 7.94], [9.93, 7.62, 11.92], [11.85, 5.95, 1.21], [11.37, 2.21, 3.37], [11.59, 0.4, 7.01], [1.0, 6.2, 7.12], [7.8, 6.39, 8.37], [5.01, 0.95, 8.85], [1.1, 8.74, 8.85], [10.32, 10.11, 1.59], [2.5, 0.67, 1.9], [3.12, 10.17, 0.62], [4.52, 0.55, 11.54], [8.09, 9.02, 10.13], [3.56, 9.4, 7.02], [3.45, 9.06, 3.96], [9.54, 2.58, 6.94], [0.51, 5.28, 4.37], [0.5, 8.8, 12.05], [0.9, 0.28, 9.59], [9.29, 1.38, 2.6], [6.72, 8.54, 7.34], [3.55, 1.68, 4.56], [1.28, 8.24, 5.07], [5.93, 5.8, 5.94], [10.53, 4.1, 4.5], [8.56, 7.09, 5.37], [9.7, 4.13, 9.45], [10.24, 5.41, 6.97], [0.99, 10.23, 2.56], [1.74, 7.13, 2.28]]}}, "density": {"method": "It's an input.", "g_per_cm3": 1.78}, "pressure": {"method": "The static pressure at that density, in r²SCAN+rVV10 by our DFT code.", "known_error": "It was within 1.5 GPa of VASP's in 19 films. It depends on the quench, and isn't a prediction of a deposited film's stress.", "gpa": -0.3}, "thermal_conductivity": {"method": "Calculated by the harmonic theory of Allen and Feldman, in r²SCAN+rVV10 without spin, by our plane-wave PAW DFT code. That relaxed the cell's atoms again at its volume, to 0.003 eV/Å, and found its force constants by perturbation theory, at 500 eV and the k-point (¼, ¼, ¼). They were interpolated to 4×4×4 wavevectors, with the long-ranged forces of the Born charges. A mode's diffusivity sums its couplings to the others by the heat flux, and we gave that sum's delta function a Gaussian's standard deviation of 1.7 meV, which is four spacings of the lower half of the modes. The modes have Bose–Einstein statistics, and the structure is frozen at every temperature. Anharmonicity, the long free paths of sound waves, any electrons' heat and a film's interfaces are left out.", "known_error": "It failed its check, and can read far too low. For 17 films of silicon nitride, silicon and carbon at room temperature, it gave a median 0.7 of the measured value, and 0.4 to 1.0 for eight in ten. It told them apart no better than one constant does. Hydrogenated silicon came out at a third of the measured value, and a bulk diamond-like carbon at under a tenth. Three carbon films read 0.8 to 1.5 at room temperature, and 0.4 to 0.9 at 100 K.", "at_300_k_w_per_m_k": 0.469, "along_x_y_and_z_at_300_k_w_per_m_k": [0.435, 0.436, 0.537], "by_temperature_w_per_m_k": {"100 K": 0.224, "150 K": 0.312, "200 K": 0.378, "250 K": 0.429, "300 K": 0.469, "400 K": 0.527, "500 K": 0.564, "600 K": 0.589}}, "dielectric_response": {"method": "Perturbation theory in r²SCAN+rVV10 by our DFT code, on a shifted 2×2×2 mesh, with the ions' part from the harmonic modes at Γ. One soft mode can dominate that part in a cell.", "known_error": "These weren't checked against measurements, and defect levels in a quenched cell's gap can inflate them. In 16 cells the electronic constant was a median 7% above that of a method in VASP, and the static one 11%.", "electronic_dielectric_constant": 3.63, "static_dielectric_constant": 6.3, "mean_born_charges_e": {"H": -0.38, "N": -2.28, "Si": 2.31}}, "run_times": ["r²SCAN+rVV10 relaxation, perturbation theory with a field and Allen–Feldman sums in our DFT code (136 atoms): 2,200 s on 16 vCPUs (AMD EPYC)."]}